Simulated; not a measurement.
{"formula": "Zr6CrTe2", "space_group": "P-62m", "property": "electric field gradients and quadrupole couplings", "method": {"name": "r²SCAN", "program": "dft", "known_error": "In our tests on 74 crystals, none a known magnet or with a U, 83 quadrupole couplings lay typically 10% from the measured ones, but small ones can be far off, and in four salts with nearly degenerate d orbitals Fe's Mössbauer splittings were mostly 1.6 to 3 times too large."}, "notes": ["The gradients are for atoms at rest. Vzz is the tensor's principal value of largest size. A coupling is the size of eQVzz/h, for the isotope's tabulated quadrupole moment Q (Stone, IAEA, INDC(NDS)-0833, 2021). A site's number counts its element's sites in the structure's order.", "Spin–orbit coupling is left out, which can move the gradients at and beside Te. In our tests it moved some heavy elements' by next to nothing, and Bi's in Bi₂Se₃ by over half.", "The remaining notes are on the crystal's structure and ground state.", "r²SCAN can give a metal moments that are too large, or that the real one lacks, and can choose the wrong order.", "r²SCAN puts the magnetic metals Cr, Fe and Co too low in energy beside many of their compounds, so this crystal's energy above the hull may be too high."], "caution": "Some of these results are doubtful; see the notes after them.", "structure": {"cell": {"a": 7.768, "c": 3.755}, "sites": [["Zr", "3f", 0.4065, 0, 0], ["Zr", "3g", 0.7561, 0, 0.5], ["Cr", "1a", 0, 0, 0], ["Te", "2d", "1/3", "2/3", 0.5]], "relaxed_in": "r²SCAN", "starting_structure": "a calculated one from the Alexandria database"}, "values": {"sites": {"Zr1": {"Vzz_1e21_V_per_m2": -9.2, "asymmetry": 0.56, "isotope": "91Zr", "quadrupole_coupling_size_MHz": 39.2, "highest_NQR_line_MHz": 11.1}, "Zr2": {"Vzz_1e21_V_per_m2": -2.77, "asymmetry": 0.21, "isotope": "91Zr", "quadrupole_coupling_size_MHz": 11.8, "highest_NQR_line_MHz": 3.51}, "Cr": {"Vzz_1e21_V_per_m2": 2.95, "asymmetry": 0.03, "Vzz_axis": "along c", "isotope": "53Cr", "quadrupole_coupling_size_MHz": 10.7, "highest_NQR_line_MHz": 5.35}, "Te": {"Vzz_1e21_V_per_m2": -4.86, "asymmetry": 0.04}}}, "ground_state": {"method": "r²SCAN", "program": "dft", "energy_above_hull_meV_per_atom": 25, "magnetic_order": "antiferromagnetic"}, "notes_on_the_results": {"notes": ["By Löwdin's projections, Cr's d orbitals hold 5.08 electrons, and dxy + dx²−y² − (dxz + dyz)/2 − dz² is −0.03, with z along the axis of Vzz. These counts move charge from anions to cations, so they compare only between sites with like neighbours, and to about 0.03 electron. A positive imbalance makes Vzz more positive, but uneven p orbitals, which aren't counted, often outweigh it.", "At Zr1, Zr2 and Te, a coarser mesh of k-points may change the gradient by up to a quarter, or by 0.04 × 10²¹ V/m² where it is small.", "The gradients are those of the magnetic state, whose order, uneven filling of the orbitals or slight distortion can give a site a gradient or an asymmetry that the structure's symmetry forbids. Where it makes a site's atoms differ, the largest is given. Vzz runs from −2.77 to −2.65 at Zr2. An NQR line leaves out the hyperfine field of that order, which would split it."]}, "run_times": {"this_property": ["r²SCAN single point with electric field gradients, 2 runs (18 atoms, spin-polarised): 83 s (240 k-points) and 1.9 min (504 k-points) on 16 vCPUs (AMD EPYC).", "r²SCAN single point (18 atoms, 312 k-points, spin-polarised): 1.9 min on 16 vCPUs (AMD EPYC).", "Together these used 84 vCPU-minutes."]}}